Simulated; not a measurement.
{"formula": "Ag2CuAlO4", "space_group": "P2/m", "property": "band gap", "method": {"name": "HSE06, without phonons or spin–orbit coupling", "program": "dft", "known_error": "In our tests on nine magnetic oxides of copper, HSE06's gap was always wider than the measured one, by 1.4 eV on average."}, "notes": ["Whether the gap is direct is judged in the zone of the magnetic cell, which is twice as large as the crystal's primitive cell and folds its bands.", "HSE06 can hold up moments and open a false gap in a compound of more than divalent copper that is really a metal.", "The remaining notes are on the crystal's structure and ground state.", "r²SCAN can choose the wrong magnetic order, or give one to a crystal that really has none."], "values": {"band_gap_eV": 1.41, "gap_type": "indirect", "least_direct_gap_eV": 1.92}, "structure": {"cell": {"a": 5.064, "b": 2.917, "c": 6.367, "beta": 105.37}, "sites": [["Ag", "1a", 0, 0, 0], ["Ag", "1e", 0.5, 0.5, 0], ["Cu", "1f", 0, 0.5, 0.5], ["Al", "1g", 0.5, 0, 0.5], ["O", "2m", 0.1261, 0, 0.3392], ["O", "2n", 0.3985, 0.5, 0.6597]], "relaxed_in": "r²SCAN", "starting_structure": "a calculated one, made by putting other elements into a structure from the Materials Project or the Crystallography Open Database and relaxing it with the learned potential PET-OMat"}, "ground_state": {"method": "r²SCAN", "program": "dft", "energy_above_hull_meV_per_atom": 0, "band_gap_eV": 0.53, "magnetic_order": "antiferromagnetic"}, "run_times": {"this_property": ["HSE06 single point with band energies (16 atoms, 48 k-points, bands at 7 k-points, spin-polarised): 53 s on 16 vCPUs (AMD EPYC)."]}}